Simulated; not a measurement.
{"formula": "Tl4NpSe4", "space_group": "C2/m", "property": "Mössbauer parameters", "of": {"nucleus": "237Np"}, "method": {"name": "r²SCAN+rVV10", "program": "dft", "known_error": "In our tests its isomer shifts missed 6 measured ones by 6 mm/s on average, of a range of 92."}, "notes": ["The parameters are for atoms at rest. They are calculated with harder PAW data than usual. Velocities are for the γ ray of 59.54 keV. The coupling is eQVzz, for the ground level's tabulated quadrupole moment Q of +3886 mb (Stone, IAEA, INDC(NDS)-0833, 2021).", "The isomer shift is against NpAl₂, from the density at the nucleus by a straight line that is fitted to the measured shifts of 6 sites. So few sites, of which only one is in a metal, make the known error itself unsure. The one of Np(VI) was missed by 16 mm/s when it was left out of the fit. We haven't compared this nucleus's calculated couplings with measured ones.", "Spin–orbit coupling is left out, which can move the gradients at and beside Tl and Np. In our tests it moved some heavy elements' by next to nothing, and Bi's in Bi₂Se₃ by over half.", "The gradients are those of the magnetic state, whose order, uneven filling of the orbitals or slight distortion can give a site a gradient or an asymmetry that the structure's symmetry forbids.", "The remaining notes are on the crystal's structure and ground state.", "A partly filled 5f shell has several states in r²SCAN, and a calculation can end in one that is up to 0.1 eV per atom above the lowest, with another gap and another ranking of the magnetic orders.", "The ground state's moments on neptunium are the spins alone, without the orbital moments that spin–orbit coupling brings. The real moments on neptunium, and their order, may be quite different, or they may vanish.", "r²SCAN puts the filled 5f levels of neptunium too high and the empty ones too low, so the real gap may be much wider than r²SCAN's.", "r²SCAN+rVV10 can choose the wrong magnetic order, or give one to a crystal that really has none."], "caution": "The crystal's structure or ground state is in some doubt; see the notes after the results.", "structure": {"cell": {"a": 14.126, "b": 4.237, "c": 10.598, "beta": 121.11}, "sites": [["Tl", "4i", 0.1875, 0, 0.7579], ["Tl", "4i", 0.4213, 0, 0.5999], ["Np", "2a", 0, 0, 0], ["Se", "4i", 0.1715, 0, 0.2947], ["Se", "4i", 0.3921, 0, 0.0591]], "relaxed_in": "r²SCAN+rVV10", "starting_structure": "a calculated one from the Alexandria database"}, "values": {"sites": {"Np": {"isomer_shift_mm_per_s": -1, "quadrupole_coupling_mm_per_s": null}}}, "ground_state": {"method": "r²SCAN+rVV10", "program": "dft", "energy_above_hull_meV_per_atom": 0, "magnetic_order": "ferromagnetic", "kind_of_order_is_decided_in_this_method": false}, "notes_on_the_results": {"notes": ["At Np the calculation gives a quadrupole coupling eQVzz of −20.37 mm/s, from Vzz = −10.4 at 36° to its shortest bond (to Se) and η = 0.65, with Vzz in 10²¹ V/m².", "No quadrupole coupling is given as a value, since the f shell may be partly filled, and this calculation can't be relied on for which of its orbitals are filled.", "No hyperfine field is given, since at Np it usually comes mostly from the 5f electrons' orbital moment, which needs spin–orbit coupling.", "The remaining notes are on the crystal's structure and ground state.", "The magnetic order is undecided, since the lowest states are too close to rank with confidence.", "The gap depends on the order: in r²SCAN+rVV10 and on the same k-points, another state, with opposed spins and no net moment, has a gap that is 0.08 eV wider."]}, "run_times": {"this_property": ["r²SCAN+rVV10 single point with electric field gradients (9 atoms, 160 k-points, spin-polarised, 800 eV cutoff): 4.5 min on 16 vCPUs (Intel Xeon)."]}}